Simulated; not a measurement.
{"kind": "the pinning of a ferroelectric domain wall by a point defect", "material": "HfO₂", "phase": "the polar orthorhombic phase (Pca2₁), with its long axis a, its polar and spacer layers of oxygen stacked along b, and its polar axis c. Its non-polar parent is taken as the cubic fluorite", "condition": "on its own relaxed lattice", "wall": "180° wall on (010), with the tetragonal pattern kept and the polar layers in register", "domains": "B is A under the operation (−a,b,−c) about a cation's site of the cubic fluorite. The tetragonal pattern is the oxygen columns' alternating shift along a.", "route": "As the wall moves, each oxygen stays within its own tetrahedron of cations.", "defect": "a vacancy of O, neutral", "site": "at (0.25, 0.25, 0.25) of the non-polar parent's cell. The oxygen's site has 4 cation neighbours in A and 4 in B", "method": "Plane-wave PAW DFT at 0 K, with no applied field and no zero-point energy, in our DFT code, whose builds are named with the runs below. The main method is r²SCAN+rVV10, on whose forces the structures were relaxed. The periodic cell has 216 sites and two walls, and is 45 Å long. Its vectors are held at the clean cell's, midway through a step. The defect repeats every 7.3 Å along the wall, one to 53 Å², and every energy is for that area. One wall was put at 4 places, 5.0 Å apart. At each, the defect began on its own site, wherever the switching had carried that, and its diffusion wasn't searched. Deep in a domain the defect lies 15.0 Å or more from either wall. Each time DFT relaxed it, the learned potential PET-MAD then relaxed 11 shaken copies, and DFT tried the lowest other forms that it found, and those from the wall's other places, if any. PET-MAD also relaxed up to 18 starts each time with one nearby oxygen moved by about 1 Å. DFT tried up to three low forms from those, and any like forms from the other places, short of a hop, which lowered none of the structures. A wall's stated distance leaves out any slide or lean of under a fifth of a step. At its lowest place, the host's moves and any empty site count from a clean cell whose wall lies only about there, which can shift them by 0.1 Å or more. A climbing elastic band joins each place to the next. It began on the clean wall's path, and on another too where PET-MAD found a lower one from other orders of the moving rows. The values in r²SCAN, PBEsol, LDA and HSE06 are single points on the main method's structures, stretched to each one's own lattice, which tend to agree better than separate relaxations would. At this wall the LDA can favour the form halfway through a step, where it usually has no point. So its barriers, which count from a band's ends, can lie far under its highest climbs, as they did by 21 to 69% in three alloys that are rich in Zr. Our DFT code's energies are on a shifted 2×2×1 k-mesh, at a cutoff of 540 eV (510 in HSE06). Its search for lower electronic states was on for each of those points. They began as closed shells, and all of the main method's were also tested with spin.", "numerical_checks": "For 55 cases in AlN, GaN and ZnO, a cell of 1.5 or 2 times the area, with longer columns, changed 54 bindings by 0.012 eV on average (7% of their mean size, and 0.15 eV at most, though some under 0.04 eV rose by half or more), and one by 0.22 eV, or 46% (GaN's N vacancy with a charge of +3, which took another form in the wider cell). But the barrier through the defect, less the clean wall's, fell in 46 of the 47 that have one, on average by about 100% of its mean size, and in nine enough to change its sign. For three defects in PbTiO₃, at 2.25 times the area, those two changes were 27% and 87%. For six at HfO₂'s Pbca wall, at twice the area, they were 7% and 104%, and for a charged vacancy the second changed sign. At another of HfO₂'s (010) walls three bindings fell by 8 to 38%, most for a charged vacancy that had held the wall partway through a step. So barriers, and such bindings, hold only for the cell that is named. Other walls of fluorites, and the niobates, hadn't been compared so. In 16 cases VASP's bindings on the same structures differed by 4% on average. Three times as many shaken copies changed none of 15 defects in AlN, HfO₂ and PbTiO₃ by over 1 meV, but shakes can miss a lower form altogether. Only fluorites can have had such starts, and the method says if they did. ", "series": ["The 180° wall on (010), with the tetragonal pattern kept and the polar layers in register, moving so that each oxygen stays within its own tetrahedron of cations, in HfO₂, on its own relaxed lattice, with a defect at (0.25, 0.25, 0.25) of the non-polar parent's cell, in a supercell of 216 sites, changing the defect", "The 180° wall on (010), with the tetragonal pattern kept and the polar layers in register, moving so that each oxygen stays within its own tetrahedron of cations, in HfO₂, with a vacancy of O, neutral, at (0.25, 0.25, 0.25) of the non-polar parent's cell, changing the biaxial strain", "The 180° wall on (010), with the tetragonal pattern kept and the polar layers in register, moving so that each oxygen stays within its own tetrahedron of cations, with a vacancy of O, neutral, at (0.25, 0.25, 0.25) of the non-polar parent's cell, in a supercell of 216 sites, changing the crystal"], "lab_check": "No measured wall energy, barrier or binding energy was found for HfO₂ or ZrO₂, so these values are unchecked. Of the first twelve 180° walls calculated in Hf₀.₅Zr₀.₅O₂, the main method's lowest is the one that is locally Pbca, which is the one that has been imaged (PMC8814215). That is a weak test, since earlier calculations agree. A preprint's line scans find more La at two of HfO₂'s walls than in the domains (arXiv:2603.15041), and our mark, set beforehand, was that La paired with a vacancy binds by over 0.05 eV at more than half of the walls. It does so at four of the six that were calculated, one of them by only 0.07 eV, and the other two give no binding, since the vacancy hops. That too is weak, as it tests only a sign, and our rule for telling a hop was settled after those runs.", "frame": "The wall lies in the xy plane, with the domain A above it and B below, and a step moves it upwards, so that B grows. From the non-polar parent, A's cations are shifted against its anions towards +x, and B's towards −x, and at a 90° wall both towards +z as well. A row is a line of atoms along x.", "meanings": "The binding energy is how far the lowest of the wall's places lies below the defect deep in the domain that it prefers. It's about zero or negative for a defect that repels the wall. It's counted from the named site, and another may be far lower even in a domain. The highest climb is the largest rise from any place to a later one as the wall passes, where steps beyond those calculated are taken to have the clean barrier.", "binding_energy_eV": {"r²SCAN+rVV10": -0.002, "r²SCAN": -0.002, "PBEsol": -0.002, "LDA": -0.002, "HSE06": -0.002}, "energy_deep_in_B_less_that_deep_in_A_eV": {"r²SCAN+rVV10": -0.001, "r²SCAN": 0.0, "PBEsol": -0.001, "LDA": -0.002, "HSE06": 0.001}, "clean_wall's_barrier_eV": {"r²SCAN+rVV10": 0.264, "r²SCAN": 0.282, "PBEsol": 0.234, "LDA": 0.191, "HSE06": 0.254}, "barrier_of_the_step_through_the_defect_upwards_and_downwards_eV": {"r²SCAN+rVV10": [0.229, 0.306], "r²SCAN": [0.245, 0.319], "PBEsol": [0.215, 0.29], "LDA": [0.178, 0.248], "HSE06": [0.221, 0.296]}, "highest_climb_to_pass_the_defect_upwards_and_downwards_eV": {"r²SCAN+rVV10": [0.318, 0.319], "r²SCAN": [0.33, 0.33], "PBEsol": [0.305, 0.306], "LDA": [0.265, 0.267], "HSE06": [0.308, 0.306]}, "agreement": "Every method puts the defect's binding energy to the wall within 0.02 of zero. The methods include one that is about zero for the barrier of the step through the defect, as the mean of its two directions, less the clean wall's, and span 100% of the largest value. The methods agree on the sign of the highest climb to pass the defect, in the harder direction, less the clean wall's barrier, and span 38% of the largest value.", "as_the_wall_passes": {"states": ["defect deep in A", "wall 5.1 Å below the defect", "top of band 1", "wall 0.0 Å below the defect", "top of band 2", "wall 5.0 Å above the defect", "top of band 3", "wall 10.0 Å above the defect", "defect deep in B"], "energies_eV": {"r²SCAN+rVV10": [0.0, 0.013, 0.318, 0.089, 0.318, 0.012, 0.275, 0.0, -0.001], "r²SCAN": [0.0, 0.013, 0.33, 0.085, 0.33, 0.011, 0.292, 0.002, 0.0], "PBEsol": [0.0, 0.016, 0.305, 0.09, 0.305, 0.015, 0.248, 0.001, -0.001], "LDA": [0.0, 0.017, 0.265, 0.087, 0.265, 0.017, 0.206, 0.0, -0.002], "HSE06": [0.0, 0.013, 0.308, 0.087, 0.307, 0.011, 0.264, 0.002, 0.001]}}, "in_r²SCAN+rVV10": {"clean_wall_energy_mJ_per_m2": 420, "single_domain": {"lattice_Å": {"a": 5.231, "b": 5.018, "c": 5.043}, "change_of_polarisation_as_the_wall_passes_by_Berry_phases_µC_per_cm2": 108.0}, "deep_in_A": {"a vacancy of O": {"distances_of_the_nearest_counter_ions_from_the_empty_site_Å": [2.06, 2.11, 2.21, 2.27]}, "furthest_move_of_a_host_atom": "O, by 0.07 Å"}, "deep_in_B": {"a vacancy of O": {"distances_of_the_nearest_counter_ions_from_the_empty_site_Å": [2.06, 2.12, 2.21, 2.27]}, "furthest_move_of_a_host_atom": "O, by 0.07 Å"}, "at_the_lowest_of_the_wall's_places": {"a vacancy of O": {"distances_of_the_nearest_counter_ions_from_the_empty_site_Å": [2.06, 2.11, 2.21, 2.27]}, "furthest_move_of_a_host_atom": "O, by 0.07 Å"}}, "from_the_last_filled_level_to_the_first_empty_one_on_the_k-mesh_deep_in_A_deep_in_B_and_at_the_lowest_place_eV": {"r²SCAN+rVV10": [2.1, 2.11, 2.1], "HSE06": [2.75, 2.76, 2.75], "with_the_walls_and_no_defect": {"r²SCAN+rVV10": 4.94, "HSE06": 6.09}}, "structure_in_r²SCAN+rVV10": {"about": "The atoms within 3.9 Å of the defect at the lowest of the wall's places, in Å from it.", "atoms": ["Hf -1.234 -1.361 -0.936", "Hf 1.217 -1.075 1.355", "Hf -1.245 1.206 1.370", "Hf 1.287 1.591 -0.981", "O 2.458 0.154 -0.003", "O -2.457 0.169 -0.022", "O 0.573 0.688 2.323", "O 0.003 2.570 0.374", "O 0.000 -2.613 0.408", "O 0.607 -1.875 -1.907", "O 0.556 0.698 -2.636", "O -1.987 -0.531 2.372", "O -1.937 -0.533 -2.666", "O -1.957 2.095 -1.957", "O -2.514 -2.437 0.409", "O 2.526 -2.457 0.405", "O 0.560 -1.921 3.079", "O -2.517 2.775 0.405", "O 2.529 2.795 0.409"]}, "run_times": ["r²SCAN+rVV10 relaxation of the unit cell in our DFT code, with starts or steps proposed by the learned potential PET-MAD, and its Berry phases (12 atoms): 73 s on 8 vCPUs (AMD EPYC).", "r²SCAN+rVV10 relaxations and elastic bands of a clean wall in our DFT code, with starts or steps proposed by the learned potential PET-MAD (108 atoms): 2,751 s on 8 vCPUs (AMD EPYC).", "r²SCAN+rVV10 single points in our DFT code, with a search for lower electronic states (108 atoms): 905 s on 8 vCPUs (AMD EPYC).", "r²SCAN+rVV10 relaxations and elastic bands of the clean wall in the defect's cell, in our DFT code, with starts or steps proposed by the learned potential PET-MAD (216 atoms): 2,625 s on 32 vCPUs (AMD EPYC).", "r²SCAN+rVV10 relaxations of the defect with the wall at one place, in our DFT code, with starts or steps proposed by the learned potential PET-MAD, 6 runs (215 atoms): 324 to 637 s each on 16 vCPUs (AMD EPYC).", "r²SCAN+rVV10 relaxations in our DFT code, where the defect's forms at the wall's places differed, from each other's: 8 s on 16 vCPUs (AMD EPYC).", "a search by the learned potential PET-MAD for forms of the defect with one anion moved far, and r²SCAN+rVV10 relaxations in our DFT code of any low ones, 6 runs (215 atoms): 612 to 1,337 s each on 16 vCPUs (AMD EPYC, Intel Xeon).", "r²SCAN+rVV10 elastic bands of one step of the wall, in our DFT code, with starts or steps proposed by the learned potential PET-MAD, 3 runs (215 atoms): 2,382 to 3,026 s each on 16 vCPUs (AMD EPYC, Intel Xeon).", "r²SCAN+rVV10 single points in our DFT code, with a search for lower electronic states, 2 runs (215 to 216 atoms): 1,195 to 12,803 s each on 16 vCPUs (AMD EPYC).", "r²SCAN relaxation of the unit cell in our DFT code, with starts or steps proposed by the learned potential PET-MAD, and its Berry phases (12 atoms): 61 s on 8 vCPUs (AMD EPYC).", "r²SCAN single points in our DFT code, with a search for lower electronic states, 2 runs (215 to 216 atoms): 1,281 to 3,066 s each on 16 vCPUs (AMD EPYC).", "PBEsol relaxation of the unit cell in our DFT code, with starts or steps proposed by the learned potential PET-MAD, and its Berry phases (12 atoms): 63 s on 8 vCPUs (AMD EPYC).", "PBEsol single points in our DFT code, with a search for lower electronic states, 2 runs (215 to 216 atoms): 302 to 845 s each on 16 vCPUs (AMD EPYC).", "LDA relaxation of the unit cell in our DFT code, with starts or steps proposed by the learned potential PET-MAD, and its Berry phases (12 atoms): 55 s on 8 vCPUs (AMD EPYC).", "LDA single points in our DFT code, with a search for lower electronic states, 2 runs (215 to 216 atoms): 310 to 1,005 s each on 16 vCPUs (AMD EPYC).", "HSE06 relaxation of the unit cell in our DFT code, with starts or steps proposed by the learned potential PET-MAD (12 atoms): 63 s on 8 vCPUs (AMD EPYC).", "HSE06 single points in our DFT code, with a search for lower electronic states, 2 runs (215 to 216 atoms): 168 to 303 s each on one H200."]}